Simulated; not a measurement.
{"formula": "MnSiO3", "space_group": "P2_1/c", "property": "surface energy and band edges", "of": {"face": "(1 1 0)", "termination": "2 O, with 2 Mn at 0.43 Å beneath it as cut"}, "method": {"name": "r²SCAN+U (U = 1.7 eV on Mn) on a slab", "program": "dft"}, "notes": ["The cut breaks 17.1 Mn–O (2.14 to 2.30 Å) bonds per nm², for the two new faces together.", "With a U, the d or f electrons at a face may have several states, and no other was sought.", "The slab is bare and stoichiometric. A learned potential (PET-OMat) chose its cut and starting positions, from which r²SCAN+U relaxed it.", "The remaining notes are on the crystal's structure and ground state.", "The measured crystal that matches it was made under high pressure, and may be only metastable at normal pressure.", "In our tests on oxides of divalent Mn or Ni, the gap in r²SCAN with a U was mostly too narrow, by up to 1.8 eV.", "r²SCAN+U can choose the wrong magnetic order, or give one to a crystal that really has none."], "caution": "Some of these results are doubtful; see the notes after them.", "values": {"surface_energy_J_per_m2": null, "ionisation_energy_eV": null, "electron_affinity_eV": null}, "structure": {"cell": {"a": 9.616, "b": 9.234, "c": 5.318, "beta": 102.89}, "sites": [["Mn", "4e", 0.2481, 0.0122, 0.4797], ["Mn", "4e", 0.249, 0.649, 0.4836], ["Si", "4e", 0.0505, 0.1653, 0.8004], ["Si", "4e", 0.4552, 0.1628, 0.2414], ["O", "4e", 0.1013, 0.213, 0.1081], ["O", "4e", 0.1225, 0.6593, 0.77], ["O", "4e", 0.1297, 0.0182, 0.7548], ["O", "4e", 0.3722, 0.6615, 0.1945], ["O", "4e", 0.3801, 0.0071, 0.2187], ["O", "4e", 0.3968, 0.2404, 0.4792]], "relaxed_in": "r²SCAN+U (U = 1.7 eV on Mn)", "starting_structure": "a measured one from the Crystallography Open Database", "slab": {"atoms": 80, "thickness_A": 13.2, "surface_cell": {"a": 5.32, "b": 13.33, "gamma": 80.7}}}, "ground_state": {"method": "r²SCAN+U", "program": "dft", "energy_above_hull_meV_per_atom": 0, "magnetic_order": "antiferromagnetic"}, "notes_on_the_results": {"notes": ["More than 3.5 Å below the face, neighbouring atoms move 0.5 Å against each other as the slab relaxes, so it may no longer be a piece of this crystal. So its figures are unreliable, and none is given as a value."], "on_the_method": {"known_error": "None applies, since it gives no value."}}, "run_times": {"this_property": ["The learned potential PET-OMat, first guess at the structure, which DFT may not use (40 atoms): 15 s on 4 vCPUs (Intel Xeon).", "The learned potential PET-OMat, screening and relaxations of candidate slabs, 4 runs: from 2.9 min (at most 96 atoms, 1 face) to 24 min (at most 200 atoms, 11 faces) on 16 vCPUs (AMD EPYC), summing to 37 min.", "r²SCAN+U relaxation in a fixed cell, 4 runs (8 k-points, spin-polarised, cell with vacuum): from 2.1 min (80 atoms, 8 steps) to 3.8 min (120 atoms, 7 steps) on 16 vCPUs (AMD EPYC), summing to 12 min.", "r²SCAN+U relaxation in a fixed cell (80 atoms, 8 k-points, spin-polarised, cell with vacuum, 6 steps): 7 s on one H100 GPU.", "r²SCAN+U single point, 9 runs (spin-polarised): from 40 s (80 atoms, 6 k-points, cell with vacuum) to 4.4 min (120 atoms, 12 k-points, cell with vacuum) on 16 vCPUs (AMD EPYC), summing to 19 min.", "r²SCAN+U single point, 3 runs (40 atoms, spin-polarised): from 40 s (32 k-points) to 2.4 min (36 k-points) on 4 vCPUs, summing to 4.7 min.", "r²SCAN+U single point (120 atoms, 66 k-points, spin-polarised, cell with vacuum): 15 min on 32 vCPUs (AMD EPYC).", "r²SCAN+U single point with band energies, 4 runs (spin-polarised): from 15 s (40 atoms, 12 k-points, bands at 1 k-point) to 6.7 min (120 atoms, 12 k-points, bands at 22 k-points, cell with vacuum) on 16 vCPUs (AMD EPYC), summing to 13 min.", "HSE06 single point with band energies (40 atoms, 12 k-points, bands at 1 k-point, spin-polarised): 2.0 min on 16 vCPUs (AMD EPYC).", "HSE06 single point, 2 runs (80 atoms, 6 k-points, spin-polarised, cell with vacuum): 58 to 59 min each on 32 vCPUs (AMD EPYC).", "Together these used 93 vCPU-hours and 7 s of an H100.", "These runs were for 3 cuts of its faces together."]}}